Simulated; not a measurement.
{"formula": "CsCaCo2Cl8", "space_group": "P-1", "property": "Bader charges", "method": {"name": "r²SCAN+U+rVV10 (U = 2.3 eV on Co), with Bader's analysis of the density", "program": "our DFT code", "known_error": "In our tests on over 100 crystals, our DFT code's and VASP's mean charges of an element differed by 0.01 e in the median, and by about 0.3 e at most, in perchlorates, where our DFT code's match a calculation with all the electrons."}, "notes": ["Sites are numbered by element in the order of the structure's list, and are given only where an element's atoms differ by 0.05 e or more.", "A Bader charge is not an oxidation state: in a salt it's usually smaller, and in an alloy it also counts how the atoms share the space.", "Our own script averages the atoms' charges, and gives any maximum of the density on a bond between two like atoms of a non-metal or metalloid to those atoms.", "The remaining notes are on the crystal's structure and ground state.", "In our tests on five chlorides and bromides, the gap in r²SCAN with a U was up to 1.5 eV too narrow.", "r²SCAN+U+rVV10 can choose the wrong magnetic order, or give one to a crystal that really has none."], "caution": "The crystal's structure or ground state is in some doubt; see the notes after the results.", "structure": {"cell": {"a": 6.421, "b": 6.432, "c": 9.782, "alpha": 71.58, "beta": 71.65, "gamma": 60.12}, "sites": [["Cs", "1a", 0, 0, 0], ["Ca", "1h", 0.5, 0.5, 0.5], ["Co", "2i", 0.2449, 0.253, 0.2486], ["Cl", "2i", 0.102, 0.4363, 0.6711], ["Cl", "2i", 0.2094, 0.9033, 0.3267], ["Cl", "2i", 0.3088, 0.3448, 0.0071], ["Cl", "2i", 0.4362, 0.791, 0.6768]], "relaxed_in": "r²SCAN+U+rVV10 (U = 2.3 eV on Co)", "starting_structure": "a calculated one from the Alexandria database"}, "values": {"mean_charges_e": {"Cs": 0.89, "Ca": 1.61, "Co": 1.3, "Cl": -0.64}, "charges_of_unlike_sites_e": {"Cl1": -0.67, "Cl2": -0.66, "Cl3": -0.56, "Cl4": -0.67}, "mean_basin_volumes_Å3": {"Cs": 36.6, "Ca": 13.2, "Co": 12.1, "Cl": 31.5}}, "ground_state": {"method": "r²SCAN+U+rVV10", "program": "our DFT code", "energy_above_hull_meV_per_atom": 78, "magnetic_order": "antiferromagnetic", "kind_of_order_is_decided_in_this_method": false}, "notes_on_the_results": {"notes": ["The remaining notes are on the crystal's structure and ground state.", "The crystal's relaxation began in space group R-3 with 12 atoms in the primitive cell, and didn't keep that symmetry.", "The magnetic order is undecided, since the lowest states are too close to rank with confidence."]}, "run_times": {"this_property": ["Our DFT code, r²SCAN+U+rVV10 single point with Bader charges (24 atoms, 160 k-points, spin-polarised): 3.4 min on 16 vCPUs (Intel Xeon)."]}}